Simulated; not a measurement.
{"film": "amorphous InGaZnO₄ (cooled at 3 K/ps)", "defect": "an oxygen vacancy", "method": "Plane-wave PAW DFT in VASP 6.6.1, with the potentials In_d, Ga_d_GW, Zn, O and H, at 450 eV, in a periodic amorphous cell of about 72 metal atoms, made self-consistent at the one k-point (¼, ¼, ¼). Each run begins with a rough one in PBEsol, which in a charged cell gives a BRMIX warning, as it starts from neutral atoms. Every run is a single point at a structure that r²SCAN relaxed in our DFT code, in a cell that a learned potential had quenched. A defect's structure is a minimum from a search about one site. It needn't be the lowest there, nor its charge the stable one. The cell has one defect for about 100 O, and a uniform background cancels any charge. Its O are matched to the perfect film's by the least movement, which also names any vacant site, and a distance from the defect is from the nearest of that site and its H. r²SCAN and LAK are meta-GGAs, and HSE06 is a screened hybrid. A shift is a core electron's binding energy, as XPS sees it, less its element's mean in the perfect cell. An initial-state shift has no hole, and is that of the depth of r²SCAN's 1s level, for the metals too. A shift with the hole comes from the cost in total energy of taking an electron from one atom's O 1s, In 3d, Ga 2p or Zn 2p shell and out of the cell, while the valence electrons relax, without spin, and the atoms and the other core electrons are held. That cost less the 1s level's depth is set against its mean over eight O, or two atoms of that metal, drawn at random from the perfect cell, and the difference is added to the initial-state shift. A defect's cell is aligned with the perfect one on the levels of the half of the atoms that lie furthest from the defect. The atoms described are any hydroxyl's O, the nearest metal to any H on metal and, where electrons are trapped, the nearby metal or pair of metals whose spheres gain most s electrons in r²SCAN. Beside an H, those must also match the metals that hold the electrons in our DFT code. If that leaves no O or no metal, the most changed one is added, which is that within 4 Å whose 1s level the defect moves most, up or down. In, Ga and Zn count as bonded to O within 2.65, 2.35 and 2.5 Å, and to H within 2.45, 2.2 and 2.25, and H to O within 1.3.", "film's_making": "The film is modelled by 8 cubic, periodic and stoichiometric cells of 168 atoms, with no surface and no hydrogen of their own. A learned potential cooled each from a melt, at 3 K/ps from 1,900 to 700 K, at no pressure. r²SCAN relaxed the cells to zero pressure, though a cube keeps a shear stress of about 1 GPa, and aged them: it put a vacancy (neutral, and +2) or a proton at each O, or a hydride beside each metal atom, relaxed, undid that and relaxed again, and kept any form that was over 0.04 eV lower with no O–O or metal–metal bond. A wider search can still find lower ones. A sputtered or ALD film isn't made so, and its structure may differ.", "known_errors": "An initial-state shift can have the wrong sign beside a defect: in our first 450 or so defects, r²SCAN's hole added 0.4 to 1.0 eV at a hydroxyl, and took 0.3 to 1.0 eV from a metal with trapped electrons, 0.2 ± 0.1 from a hydride's metal and 0.1 ± 0.2 from an O beside a vacancy. Beside a charged defect that was alone, with no free carriers, the shifts would be roughly 0.2 eV higher for each positive charge and lower for each negative one, which can be 100% of them, and that isn't added. The few drawn atoms leave the zero of the shifts with a hole unsure by about 0.04 eV, or 8% of a shift of 0.5 eV. In five defects' cells, a cutoff of 600 eV or four k-points moved r²SCAN's shifts by at most 0.01 eV, or 2% of their mean size. Between gases, such shifts were within about 5% of those of PySCF with all electrons, though each metal had only two or three gases. No larger cell was tried, and no second code has repeated a film.", "lab_check": "Against hydroxyls' measured O 1s shifts in eight crystalline hydroxides and oxyhydroxides, r²SCAN's were 14% (0.16 eV) off on average, mostly too small, which passes our bar of 25%. LAK's and HSE06's were 12% off. In amorphous InGaZnO₄, ZnGa₂O₄ and ZnAl₂O₄, seven separations of O 1s from a metal's line, less the same in that metal's own oxide, were 92% (0.23 eV) off in r²SCAN, which misses that bar, though the sources themselves scatter by 0.1 to 0.3 eV. The shifts of metal–metal bonds in GaSe and InSe had the right sign and were 33% too small, but are too few for a test. No shift at a vacancy or a hydride was checked.", "series": "XPS shifts: oxygen vacancies in amorphous InGaZnO₄ (cooled at 3 K/ps)", "cell": {"name": "cell 6, site 91", "atoms_with_no_defect": "In24 Ga24 Zn24 O96", "side_Å": 12.9, "film's_density_g/cm³": 5.88}, "charge": "0", "metals_about_the_vacant_site_in_the_perfect_film": "InGaZn", "atoms_within_4_Å_of_the_defect_or_described_below,_by_their_numbers_in_this_cell,_xyz_in_Å": "the vacant site: 0.00 0.00 0.00; Zn 71: 0.12 0.04 -1.52; In 19: -0.88 0.77 1.13; O 133: 1.97 0.59 -1.54; Ga 24: 1.03 -1.97 1.30; O 94: -0.46 -2.77 0.36; O 110: -0.20 -1.12 2.63; O 120: 2.25 -0.64 1.82; O 131: 1.27 2.77 0.38; O 135: 1.10 -1.79 -2.47; O 100: 2.28 -2.37 -0.13; Ga 45: 2.63 1.92 -0.53; O 111: 0.28 1.54 2.99; O 132: -0.60 0.31 -3.39; O 83: -2.88 1.91 -0.62; O 104: -2.96 0.25 1.88; O 112: -1.39 3.04 1.40; In 0: 0.65 -3.44 -1.27; In 9: 3.16 -1.21 -1.86; Zn 48: 2.03 2.35 2.33", "atoms": [{"line": "O 1s of atom 112", "is": "the most changed O within 4 Å", "neighbours_(and_how_many_O_each_metal_has)": "Ga at 1.83 Å (4 O), Ga at 1.84 Å (4 O), In at 2.33 Å (4 O)", "from_the_defect_Å": 3.62, "in_the_perfect_film": "Ga at 1.84 Å (4 O), Ga at 1.86 Å (4 O), In at 2.16 Å (5 O)", "moved_from_there_Å": 0.11, "initial-state_shift_in_r²SCAN_eV": 0.07, "of_which_the_change_from_the_perfect_film_eV": -0.43, "shift_with_the_hole_eV": {"r²SCAN": 0.16, "LAK": 0.17, "HSE06": 0.16}}, {"line": "In 3d of atom 19", "is": "a metal with a share of the trapped electrons", "neighbours": "O at 2.26, 2.32, 2.33 and 2.51 Å; nearest metal Zn at 2.93 Å", "from_the_defect_Å": 1.63, "in_the_perfect_film": "O at 2.05, 2.11, 2.16, 2.16 and 2.36 Å; nearest metal Ga at 3.03 Å", "moved_from_there_Å": 0.45, "s_electrons_gained_in_r²SCAN": 0.18, "initial-state_shift_in_r²SCAN_eV": 0.33, "of_which_the_change_from_the_perfect_film_eV": -0.01, "shift_with_the_hole_eV": {"r²SCAN": -0.29, "LAK": -0.23, "HSE06": -0.38}}], "other_atoms_within_4_Å": {"columns": "the atom (and its neighbours), its distance from the defect in Å, its initial-state shift in r²SCAN, and the change in that from the perfect film, in eV", "rows": ["Zn 71 (3 O, was 4 O) 1.52 0.66 0.58", "O 133 (InGaZn) 2.57 -0.27 -0.09", "Ga 24 (5 O) 2.58 0.04 0.15", "O 94 (InGaZn, was In2GaZn) 2.83 -0.45 0.06", "O 110 (In3Ga) 2.87 -0.07 -0.13", "O 120 (InGa2) 2.96 -0.36 0.04", "O 131 (Ga2Zn) 3.07 -0.06 -0.10", "O 135 (In2GaZn) 3.24 0.07 -0.08", "O 100 (In3Ga) 3.29 -0.24 -0.04", "Ga 45 (4 O) 3.30 0.01 -0.14", "O 111 (In3Zn) 3.38 -0.40 -0.42", "O 132 (InGaZn) 3.46 0.32 -0.20", "O 83 (InGaZn) 3.51 0.03 -0.16", "O 104 (In2Zn2) 3.51 0.08 -0.19", "In 0 (5 O) 3.72 -0.57 -0.05", "In 9 (6 O) 3.86 -0.20 -0.04", "Zn 48 (5 O, was 4 O) 3.88 -0.46 -0.46"]}, "initial-state_shifts_in_r²SCAN_of_the_cell's_95_O": {"mean_change_from_the_perfect_film_of_the_12_within_4_Å_eV": -0.14, "greatest_eV": {"here": 1.23, "at_the_same_sites_in_the_perfect_film": 0.91}, "number_over_+0.8_eV": {"here": 2, "at_the_same_sites_in_the_perfect_film": 2}}, "mean_seconds_for_one_hole_on_16_vCPUs,_with_the_last_two_starting_from_r²SCAN's_orbitals": {"the start in PBEsol": 290, "r²SCAN": 512, "LAK": 624, "HSE06": 2719}, "run_times": ["r²SCAN ground state, with core levels and field gradients, in VASP, 2 runs (167 to 168 atoms): 761 to 799 s each on 16 vCPUs (AMD EPYC, Intel Xeon).", "single points with a core hole in r²SCAN, then LAK, then HSE06, in VASP, 2 runs (167 atoms): 3,331 to 4,961 s each on 16 vCPUs (AMD EPYC, Intel Xeon).", "LAK ground state, with core levels and field gradients, in VASP (167 atoms): 859 s on 16 vCPUs (Intel Xeon).", "HSE06 ground state, with core levels and field gradients, in VASP (167 atoms): 3,888 s on 16 vCPUs (AMD EPYC)."]}